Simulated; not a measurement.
{"formula": "NaI", "space_group": "Fm-3m", "property": "relaxed structure and formation energy", "method": {"name": "r²SCAN+rVV10", "program": "our DFT code", "known_error": "On compounds with a large volume per atom in our tests, it missed measured formation enthalpies by 0.06 eV per atom and volumes by 1.7% on average. Its competing phases and elements may have used any of our builds. Put on one zero, their energies agreed within 0.13 meV per atom in nine of ten, but about one magnetic run in fifty ended in another state."}, "notes": ["A learned potential took the relaxation's first steps, and DFT finished it. No distortion of lower symmetry was looked for, except any that an order of spins or orbitals brings, so the crystal may be unstable against one.", "The values with spin–orbit coupling rest on a further run, with no atom moved. All the others leave it out. In our tests on six compounds, our DFT code and VASP differed by 0.01 eV per atom on average in the coupling's effect on the formation energy.", "The hull is built from a list of measured and predicted phases of these elements, in the same method. Most of those were relaxed by a learned potential and then loosely by DFT, which in a few left the potential's cell as it was.", "The formation energy is relative to bcc Na and solid I₂.", "The gap of a halide in r²SCAN+rVV10 is typically 25 to 35% too narrow, by our tests.", "With spin–orbit coupling a gap in r²SCAN+rVV10 is usually too narrow, so it needn't be nearer the real one than the gap without."], "structure": {"cell": {"a": 6.396}, "sites": [["Na", "4a", 0, 0, 0], ["I", "4b", 0.5, 0.5, 0.5]], "relaxed_in": "r²SCAN+rVV10", "before_relaxation": {"source": "a measured one from the Crystallography Open Database", "space_group": "Fm-3m", "cell": {"a": 6.473}, "sites": [["Na", "4a", 0, 0, 0], ["I", "4b", 0.5, 0.5, 0.5]]}}, "values": {"formation_energy_eV_per_atom": -1.472, "energy_above_hull_meV_per_atom": 0, "cohesive_energy_eV_per_atom": 2.77, "band_gap_eV": 4.47, "gap_is_direct": true, "least_direct_gap_eV": 4.47, "density_g_per_cm3": 3.8, "volume_Å3_per_atom": 32.71, "magnetic_order": "none", "formation_energy_with_spin_orbit_eV_per_atom": -1.458, "band_gap_with_spin_orbit_eV": 4.13, "least_direct_gap_with_spin_orbit_eV": 4.13, "dimensions_of_bonding": 3, "is_polar": false, "nearest_neighbours_Å": {"Na–I": 3.2}, "neighbours": {"Na": "6 I at 3.20 Å [NaI₆ octahedron]", "I": "6 Na at 3.20 Å"}, "lowest_mixture_of_other_formulas": [{"formula": "NaI2", "space_group": "C2/c", "share_of_atoms": 0.75, "formation_energy_eV_per_atom": -0.903, "structure_is_from": "Alexandria"}, {"formula": "Na", "share_of_atoms": 0.25}], "energy_above_that_mixture_meV_per_atom": -795}, "measured": ["Measured at an unlisted temperature: a = 6.473 Å (Wyckoff, Crystal Structures, volume 1, 1963; COD 9008681). The relaxed volume is 3.5% smaller.", "The measured enthalpy of formation is −1.491 eV per atom, taken here to be of the form with space group Fm-3m (quoted on the web site chemlab.truman.edu).", "The measured band gap is 5.9 eV, at 300 K, taken here to be of the form with space group Fm-3m (quoted by Mishra and Makov, Materials, 2022).", "The measured optical gap is 5.6 eV, at an unstated temperature, from the lowest absorption peak, taken here to be of the form with space group Fm-3m (quoted by Onishi and Fu, arXiv:2406.06783, 2024).", "The measured binding energy of the exciton is 0.24 eV, at 80 K (quoted by Erhart et al., arXiv:1311.3502, 2013).", "The measured bulk modulus is 17.9 GPa, at 4.2 K (quoted by Doll and Stoll, arXiv:cond-mat/9801031, 1998).", "Another published value of the bulk modulus is 16.1 GPa, at room temperature, from an average of tabulated values (assessed by Solovyeva and von Lilienfeld, arXiv:1605.08080, 2016).", "The measured isotropic shear modulus is 8.59 GPa (quoted by Toher et al., arXiv:1611.05714, 2016).", "The measured isotropic Poisson's ratio is 0.274, the higher of two values from different authors, at 298 K (quoted by Belomestnykh et al., 2004).", "The measured Debye temperature is 163 K, from the heat capacity, on a single crystal (Claytor and Marshall, Physical Review, 1960).", "The measured melting point is 933 K (quoted by Sangster and Pelton, Journal of Physical and Chemical Reference Data, 1987).", "The measured heat capacity is 26.13 J/(K·mol of atoms), at 300 K (quoted by Nath et al., arXiv:1603.06924, 2016).", "The measured standard entropy is 49.25 J/(K·mol of atoms), at 298 K (quoted by the CRC Handbook of Chemistry and Physics, 2000).", "The measured linear thermal expansion is 45.5 × 10⁻⁶/K, at room temperature (quoted by Li, Journal of Physical and Chemical Reference Data, 1976).", "The measured highest infrared-active phonon that isn't an LO mode is 115 cm⁻¹, at room temperature, by far-infrared transmission, on a film (Fuller, thesis, 1965).", "The measured static permittivity is 7.28, at room temperature (quoted by Li, Journal of Physical and Chemical Reference Data, 1976).", "The measured electronic permittivity is 3.01, at room temperature (quoted by Li, Journal of Physical and Chemical Reference Data, 1976).", "The measured refractive index is 1.774, for light of 589 nm (quoted by Li, Journal of Physical and Chemical Reference Data, 1976).", "The measured elastic constants are C₁₁ = 30.1 GPa, C₁₂ = 9.12 GPa and C₄₄ = 7.33 GPa, at 300 K, on a single crystal (quoted by Belomestnykh et al., 2013).", "A measured enthalpy of formation is usually for about 298 K, and from the elements in their standard states. It includes zero-point motion and the heat that the compound and its elements take up from 0 K, which a calculated formation energy leaves out.", "A measured gap includes the effects of vibrations and of spin–orbit coupling, which usually narrow it, and an optical one is lower again by the exciton's binding. Where the gap is indirect, a value that isn't said to be direct or indirect may be the lowest direct gap.", "Measured: band gap 5.9 eV (rock salt, mostly low-temperature values).", "Measured: band gap 5.8 eV.", "Measured: band gap 5.9 eV.", "Measured: band gap 5.89 eV.", "Measured: cohesive energy 2.55 eV per atom.", "Measured: cohesive energy 120.8 kcal/mol (298 K).", "Measured: cohesive energy 518 kJ/mol, or 2.68 eV per atom (heats of formation).", "Measured: density 3.67 g/cm³ (undoped).", "Measured: density 3.667 g/cm³.", "Measured: density 3.67 g/cm³ (nominal density).", "Measured: formation enthalpy -288 kJ/mol (298 K).", "Measured: formation enthalpy -288 kJ/mol, or -1.49 eV/atom (298 K).", "Measured: formation enthalpy -287.9 kJ/mol (298 K, thermochemical table).", "Measured: volume 33.90 Å³/atom (diffraction)."], "notes_on_the_results": {"notes": ["Through its 6 I, Na shares edges with 12 Na, and corners with 6 Na (Na–I–Na 180°).", "Another structure of this formula, one built by analogy in space group Pmmn, lies 1 meV per atom above the crystal, which counts as a tie, and its volume is about 2% larger.", "The relaxed crystal is itself among the listed phases, one from the Materials Project, and the Materials Project or the COD lists a sample in its space group.", "No moments survive from a start with parallel spins.", "The band gap is direct, at Γ.", "The temperature of 300 K that is given for the measured band gap is doubtful. The paper that quotes that gap has it only as the heading of a column, which also lists two silver halides' gaps at about the values that optical absorption gives at 4.2 K (Joesten, thesis, 1966)."]}, "run_times": {"relaxation_and_ground_state": ["Our DFT code, r²SCAN+rVV10 single point, 3 runs (2 atoms): from 3 s (5×5×5 k-mesh) to 4 s (8×8×8 k-mesh) on 4 vCPUs (AMD EPYC), summing to 11 s.", "Our DFT code, r²SCAN+rVV10 relaxation (2 atoms, 5×5×5 k-mesh, 4 steps): 6 s on 4 vCPUs (AMD EPYC).", "Our DFT code, r²SCAN+rVV10 single point with band energies, 2 runs (2 atoms, 5×5×5 k-mesh): 4 s (bands at 47 k-points) and 4 s (bands at 2 k-points) on 4 vCPUs (AMD EPYC).", "Our DFT code, r²SCAN+rVV10+SOC single point with band energies, 2 runs (2 atoms, 5×5×5 k-mesh): 4 s (bands at 6 k-points) and 5 s (with a search for the band edges over many further k-points) on 4 vCPUs (AMD EPYC).", "Together these used 2.3 vCPU-minutes."]}}